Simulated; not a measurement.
{"formula": "MgHfTi", "space_group": "Cmcm", "property": "plasma frequency and Fermi velocity", "method": {"name": "r²SCAN", "program": "The DFT code and BoltzTraP2 26.3.1", "known_error": "In our tests on 28 metals, its plasma frequencies missed the measured ones by 13% in the median and were mostly too high, most of all in the magnets Fe and FeSn, at 1.7 and 2.6 times the measured."}, "notes": ["BoltzTraP2 interpolated the bands from 744 irreducible k-points. The sums over the Fermi surface are at 300 K, without spin–orbit coupling. The plasma frequency is Drude's, unscreened. All electrons are taken to have one mean free path λ, which isn't calculated. Correlations that make electrons heavier are left out."], "values": {"plasma_frequency_eV": 2.78, "rms_fermi_velocity_1e5_m_per_s": 3.05, "resistivity_times_mean_free_path_1e-16_ohm_m2": 20.3, "lowest_plasma_frequency_eV": 2.58, "highest_plasma_frequency_eV": 3.15, "resistivity_times_mean_free_path_along_best_axis_1e-16_ohm_m2": 15.7, "resistivity_times_mean_free_path_along_worst_axis_1e-16_ohm_m2": 24.6}, "structure": {"cell": {"a": 3.006, "b": 17.433, "c": 4.713}, "sites": [["Mg", "4c", 0, 0.2057, 0.25], ["Hf", "4c", 0, 0.3902, 0.25], ["Ti", "4c", 0, 0.034, 0.25]], "relaxed_in": "r²SCAN", "starting_structure": "a calculated one from the Alexandria database"}, "ground_state": {"method": "r²SCAN", "program": "dft", "energy_above_hull_meV_per_atom": 85, "magnetic_order": "none"}, "notes_on_the_results": {"notes": ["The plasma frequency is 3.15 eV along c, 2.59 along a and 2.58 along b, with a root mean square of 2.78. On their own k-mesh, these sums have 0.66 states per eV and atom at the Fermi level.", "The resistivity times λ is 15.7 × 10⁻¹⁶ Ω m² along c, 23.0 along a and 24.6 along b, with a harmonic mean of 20.3."]}, "run_times": {"this_property": ["r²SCAN single point with band energies (6 atoms, 400 k-points, bands at 125 k-points): 28 s on 4 vCPUs (Intel Xeon).", "r²SCAN single point with band energies, 4 runs (6 atoms, 400 k-points): from 8 s (bands at 307 k-points) to 24 s (bands at 744 k-points) on 16 vCPUs (Intel Xeon), summing to 60 s.", "BoltzTraP2, band interpolation and Boltzmann transport, 3 runs (6 atoms, 7 bands): from 3 s (125 irreducible k-points) to 7 s (744 irreducible k-points) on 4 vCPUs (Intel Xeon), summing to 14 s.", "Together these used 19 vCPU-minutes."]}}